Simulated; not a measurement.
{"formula": "ScCo3B2", "space_group": "P6/mmm", "property": "magnetic ordering temperature, exchange couplings and magnons", "method": {"name": "r²SCAN linear response, with a classical Monte Carlo", "program": "The DFT code and UppASD 6.0.2"}, "notes": ["The spins are turned slightly, with all the electrons free to relax, and the energy is mapped on E = −Σ J e·e over pairs of unit vectors, so a positive J favours parallel spins.", "The model leaves out anisotropy, which can hold a collinear order against a small gain.", "The Curie–Weiss temperature is much rougher than an ordering temperature, and can have the wrong sign where couplings compete.", "A coupling's neighbours are the number of such pairs that an atom of its first site has, on average.", "The remaining notes are on the crystal's structure and ground state.", "r²SCAN puts the magnetic metals Cr, Fe and Co too low in energy beside many of their compounds, so one that has been made can seem unstable, most of all where that element is among its competing phases.", "r²SCAN can give a metal moments that are too large, or that the real one lacks, and can choose the wrong order."], "caution": "Some of these results are doubtful; see the notes after them.", "values": {"neel_temperature_K": null, "mean_field_temperature_K": null, "curie_weiss_temperature_K": 78, "model_keeps_the_order": false, "magnon_bandwidth_meV": null, "mean_spins_with_what_they_induce_μB": {"Co": 0.4}, "chief_couplings": [{"pair": "Co–Co", "distance_Å": 2.46, "neighbours": 4, "spins": "67% opposed", "J_meV": -3.4}, {"pair": "Co–Co", "distance_Å": 2.89, "neighbours": 2, "spins": "parallel", "J_meV": 21.0}, {"pair": "Co–Co", "distance_Å": 3.8, "neighbours": 8, "spins": "67% opposed", "J_meV": {"from": -1.5, "to": -1.1}}, {"pair": "Co–Co", "distance_Å": 4.26, "neighbours": 3.33, "spins": "40% opposed", "J_meV": -0.6}, {"pair": "Co–Co", "distance_Å": 4.26, "neighbours": 0.667, "spins": "parallel", "J_meV": -0.2}, {"pair": "Co–Co", "distance_Å": 4.92, "neighbours": 4, "spins": "67% opposed", "J_meV": -2.3}, {"pair": "Co–Co", "distance_Å": 4.92, "neighbours": 2, "spins": "67% opposed", "J_meV": -0.2}, {"pair": "Co–Co", "distance_Å": 5.78, "neighbours": 2, "spins": "parallel", "J_meV": 6.6}]}, "structure": {"cell": {"a": 4.917, "c": 2.892}, "sites": [["Sc", "1a", 0, 0, 0], ["Co", "3g", 0.5, 0, 0.5], ["B", "2c", "1/3", "2/3", 0]], "relaxed_in": "r²SCAN", "starting_structure": "a measured one from the Crystallography Open Database"}, "ground_state": {"method": "r²SCAN", "program": "dft", "energy_above_hull_meV_per_atom": 7, "magnetic_order": "antiferromagnetic", "kind_of_order_is_decided_in_this_method": null}, "notes_on_the_results": {"notes": ["In this calculation it is a metal.", "All of one atom's couplings add up to: Co +66.0 meV. In such a sum each counts as positive where it favours this order. The model fades them out between 12 and 24 Å, and each sum is of the faded ones, though the chief couplings are given whole. Pairs that the crystal's symmetry relates have different couplings in this order, which no Heisenberg model on a rigid lattice would give. The couplings are therefore averaged, and then add up to: Co +67.4 meV. In the model, parallel spins lie 24 meV per spin above this order, with the structure held.", "Cooled in UppASD, the model ends in a spiral or canted state, 0.85 meV per spin below this order. That gain is 2.5% of the cooled state's energy. In that state the Co–Co pairs at 2.46 Å that are parallel in this order have a mean cosine of −0.50, and the Co–Co pairs at 3.80 Å that are parallel in this order have a mean cosine of −0.50. That is for the averaged couplings. With those that were calculated, a small turn lowers this order's energy.", "In a classical Monte Carlo (UppASD) the cooled state orders at 124 K, against 267 K in mean field. Since that state isn't the collinear order that was calculated, neither of its temperatures is given as a value. Couplings from small turns may not hold so far from the calculated order, so they suggest only that turning some spins would lower it. Moments this small change their size as they turn, which the model leaves out, so the temperatures may be wrong by a factor of two or more.", "The response is on a k-mesh of 850 points, with a smearing of 0.1 eV.", "A metal's distant couplings converge slowly. In our test on 142 metals of up to 16 atoms, by the force theorem, a k-mesh 1.5 times as fine, with the couplings faded out by 36 Å, changed the mean-field temperature by a median 1%. It changed those stiffnesses and magnon speeds that we would give as values by a median 3%, and one in ten by over 14%, and it reversed the order's stability against small turns in 9 of the metals.", "The remaining notes are on the crystal's structure and ground state.", "Whether the kind of order is decided isn't given, since it didn't pass our checks."]}, "run_times": {"this_property": ["r²SCAN single point (12 atoms, 112 k-points, spin-polarised, light settings): 15 s on 4 vCPUs (AMD EPYC).", "r²SCAN single point with exchange couplings (12 atoms, 850 k-points, spin-polarised): 23 min on 16 vCPUs (Intel Xeon).", "UppASD, classical Heisenberg Monte Carlo temperature scan with the model's ground state (6 spins and 8,496 couplings per cell, supercells of some thousands of spins): 18 min on 4 vCPUs (Intel Xeon).", "Together these used 7.5 vCPU-hours."]}}